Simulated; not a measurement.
{"formula": "BaUPO2", "space_group": "Cmcm", "property": "orbital make-up of the electronic states", "method": {"name": "r²SCAN, with Löwdin's projections of the states", "program": "our DFT code", "known_error": "In our tests on 61 crystals, our DFT code and VASP agreed within 0.05 eV on a centre and 1 point on a share nine times in ten, but another choice of orbitals often changes a share by 10 to 60% of itself, and typically moves a centre by 0.1 eV, or by 0.3 for an early metal's d and 0.7 for a metal's p."}, "notes": ["Our DFT code projects the states on free atoms' orbitals, made orthogonal by Löwdin's method, and our own script averages over energy, so counts and shares are approximate.", "A shell's centre is the mean energy of the middle 80% of its filled states, over all its element's atoms, and its marks are the means around their 10% and 90% points. Its count includes its share of the bonds, so a formally empty shell has one too.", "What a shell has below the lowest energy that is counted, as in the 2s bands of N, O and F, is left out, so its count can be short.", "Energies are from the valence-band top, and states are counted down to −12 eV, or −17 for Ba 5p. A shell may have gaps between its marks, so its centre is a mean and needn't be a level. Weight in a distant band can pull a mark far out, and the centre too.", "In reality the 5f states of U are much changed by spin–orbit coupling and by correlation, which are left out, so their figures are only a rough guide.", "The shares of the highest filled and the lowest empty state are means over any states that are degenerate with them. Those within 0.3 eV can differ, since a flatter band nearby can outweigh that state.", "The rest of the states lies in shells that aren't named, such as most elements' outer s, or in no orbital, as between the atoms. Most metals' empty p shells aren't projected on, so their neighbours' counts and shares take in part of that weight.", "The empty d shell of Ba is projected on for the shares, and not for the counts.", "The d shells of Ba and U are wide enough to take in part of the neighbours' states, so their weight in the filled states can be too high.", "These states are calculated without spin–orbit coupling, which would split Ba 5p.", "The remaining notes are on the crystal's structure and ground state.", "A partly filled 5f shell has several states in r²SCAN, and a calculation can end in one that is up to 0.1 eV per atom above the lowest, with another gap and another ranking of the magnetic orders.", "The ground state's moments on uranium are the spins alone, without the orbital moments that spin–orbit coupling brings. The real moments on uranium, and their order, may be quite different, or they may vanish.", "r²SCAN puts the filled 5f levels of uranium too high and the empty ones too low, so the real gap may be much wider than r²SCAN's, as it was by 1.5 to 2 eV in our tests of three dioxides.", "The ground state's two gaps alone don't show whether spin–orbit coupling has inverted the bands.", "With spin–orbit coupling a gap in r²SCAN is usually too narrow, unless the bands are inverted, so it needn't be nearer the real one than the gap without.", "r²SCAN can choose the wrong magnetic order, or give one to a crystal that really has none."], "caution": "The crystal's structure or ground state is in some doubt; see the notes after the results.", "values": {"filled_shells": {"Ba 5p": {"electrons_per_atom": 5.9, "centre_eV": -12.42, "lower_mark_eV": -12.6, "upper_mark_eV": -11.5}, "U 6d": {"electrons_per_atom": 2.1, "centre_eV": -3.91, "lower_mark_eV": -8.1, "upper_mark_eV": -1.3}, "U 5f": {"electrons_per_atom": 2.8, "centre_eV": -1.76, "lower_mark_eV": -4.0, "upper_mark_eV": 0.0}, "P 3p": {"electrons_per_atom": 4.0, "centre_eV": -1.45, "lower_mark_eV": -2.8, "upper_mark_eV": -0.8}, "O 2p": {"electrons_per_atom": 4.6, "centre_eV": -4.25, "lower_mark_eV": -5.0, "upper_mark_eV": -3.0}}, "shares_within_0.3_eV_of_the_valence_band_top_percent": {"U 5f": 99}, "shares_within_0.3_eV_of_the_conduction_band_bottom_percent": {"U 6d": 56, "U 5f": 33, "P 3p": 4, "Ba 5d": 3, "O 2p": 2, "the rest": 3}, "shares_of_the_highest_filled_state_percent": {"U 5f": 99}, "shares_of_the_lowest_empty_state_percent": {"U 6d": 86, "P 3p": 5, "Ba 5d": 3, "O 2p": 2, "the rest": 3}}, "structure": {"cell": {"a": 4.095, "b": 12.618, "c": 8.055}, "sites": [["Ba", "4c", 0, 0.2695, 0.25], ["U", "4a", 0, 0, 0], ["P", "4c", 0, 0.5387, 0.25], ["O", "8f", 0, 0.1487, 0.5517]], "relaxed_in": "r²SCAN", "starting_structure": "a guess, made by putting other elements into another crystal's structure, and relaxing or resizing it with learned potentials"}, "ground_state": {"method": "r²SCAN", "program": "our DFT code", "energy_above_hull_meV_per_atom": 0, "magnetic_order": "antiferromagnetic"}, "notes_on_the_results": {"notes": ["The highest energy at which Ba 5p holds most of the states is −11.92 eV, and the next band begins 2.10 eV above that.", "The remaining notes are on the crystal's structure and ground state.", "Against the structure on which the magnetic orders were first compared, the lowest one's relaxation strains the crystal by up to 1.5% and shifts atoms by up to 0.05 Å."]}, "run_times": {"this_property": ["Our DFT code, r²SCAN single point with density of states, 2 runs (20 atoms, 80 k-points, 441-point k-mesh for the density of states, spin-polarised): 3.5 to 6.2 min each on 16 vCPUs (Intel Xeon).", "Of these, the runs added for the analysis of the shells (methods run: r²SCAN) used 1.7 vCPU-hours.", "Of these, the runs added for the analysis of the band edges (methods run: r²SCAN) used 57 vCPU-minutes.", "A calculation may also rest on runs that weren't added for it."]}}